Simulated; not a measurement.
{"material": "Fm-3m NbN(100) on I4/mmm Y₂BiO₂(103)", "family": "joints between two conductors", "design": {"substrate": "Y2BiO2", "film": "NbN", "fit": 1}, "method": "One abrupt interface between two stoichiometric slabs in vacuum, at 0 K, with the film strained to the substrate. Indices are on the axes of each space group's standard setting. Each crystal was relaxed beforehand in r²SCAN+rVV10 in VASP. The learned potential PET-MAD ranked its faces and endings, and with D3 chose the arrangement, and but for magnetic metals and some other magnets set the film's thinning and inner displacements and each slab's far face, which DFT holds as they are. r²SCAN+rVV10 in our DFT code (PAW, 480 eV, dipole correction) relaxed up to 6 Å on each side of the interface, and the same atoms of each slab alone, for up to three pairs of endings. The values are those of the pair with the highest work of separation less the cost of its two cuts, which is the potential's less what the bare slabs gain in DFT.", "check_against_measurements": {"summary": "The works were compared with published values for 30 pairs. The 6 pairs of solid elements, whose values rest on estimated surface energies, were 0.27 J/m² off (root mean square), but the 24 of a metal on a carbide, nitride or boride, mostly measured as liquid drops and then raised by 28% (the median by which the solid metals' calculated surface energies exceed their liquids' measured surface tensions), were 1.3 J/m² too high on average, and their differences hardly beat predicting none (1.15 against 1.26 J/m²). The work functions of 41 faces, nearly all of elements, were 0.31 eV off, and 0.11 eV too low on average. Works between other compounds, and the distance, are unchecked. About a fifth of the library was added after this comparison: most of its magnets, ordered alloys and semimetals, every crystal of over 24 atoms, and those with Pr, Nd or a noble gas.", "properties": {"work of separation": {"bar": "missed, with an error in a change of 1.18 J/m², against a bar of 0.45 and 1.44 for predicting no change", "least_change_taken_as_resolved": "1.45 J/m²"}, "contact potential": {"bar": "missed, with an error in a change of 0.41 eV, against a bar of 0.30 and 0.82 for predicting no change", "least_change_taken_as_resolved": "0.45 eV"}}}, "warnings": ["Nothing tests how far the two crystals would react in time, or whether this interface could be grown. Other faces, endings or oxygen contents can give very different values."], "substrate": {"formula": "Y2BiO2", "space_group": "I4/mmm", "lattice_lengths_A": [3.855, 3.855, 13.401], "face": "(103)", "cells_in_the_ending": 1, "outer_planes_before_relaxing": "O, Y₂Bi at 0.7 Å, O at 1.5 Å, O at 2.9 Å", "on_the_relaxed_bare_face": "each element's outermost atom lies at a depth of 0.0 Å for O, 0.7 Å for Y and 0.7 Å for Bi", "bare_work_function_eV": 3.76}, "film": {"formula": "NbN", "space_group": "Fm-3m", "lattice_lengths_A": [4.404, 4.404, 4.404], "face": "(100)", "cells_in_the_ending": 1, "outer_planes_before_relaxing": "NbN, NbN at 2.2 Å", "on_the_relaxed_bare_face": "each element's outermost atom lies at a depth of 0.0 Å for N and 0.4 Å for Nb", "note": "The lattice lengths are the unstrained crystal's, and the bare levels the strained film's.", "bare_work_function_eV": 2.92}, "fit": "10 cells of NbN(100) on 3 of Y₂BiO₂(103), with [010] along [3-1-1], in 102.4 Å² and 180 atoms; the film is strained by +3.6% and +1.8% in the plane and −0.8% along its normal", "values": {"work_of_separation_J_per_m2": 1.52, "shortest_distance_across_A": 2.12, "contact_potential_eV": -0.84}, "standard_errors": {}, "definitions": {"work_of_separation_J_per_m2": "The energy to part the interface into two relaxed slabs, with the film still strained.", "shortest_distance_across_A": "The shortest distance between an atom of the substrate and one of the film.", "contact_potential_eV": "The film's work function less the substrate's, on the bare faces that join."}, "search": ["the learned potential PET-MAD, with D3's dispersion, relaxed 32 placings, and has a work of separation of 1.47 J/m² for this one", "Y₂BiO₂ ends, before relaxing and in one cell of its face, in O, Y₂Bi at 0.7 Å, O at 1.5 Å, O at 2.9 Å", "NbN ends, before relaxing and in one cell of its face, in NbN, NbN at 2.2 Å"], "other_endings": [], "bonding": "shortest distance across 2.12 Å (Nb–O, the film's atom first); contacts within 1.17 times their covalent radii and 0.7 Å of both atoms' shortest: Nb–O 2.9 per nm² at 2.12–2.18 Å, N–Y 5.9 per nm² at 2.50–2.97 Å, Nb–Bi 5.9 per nm² at 3.12–3.63 Å, Nb–Y 1.0 per nm² at 3.36 Å", "structure": {"cell_A": [[1.928, 8.851, 0.0], [-11.566, 0.0, 0.0], [0.0, 0.0, 38.4]], "symbols": "O Y Bi Y O O Y Bi Y O O Y Bi Y O O Y Bi Y O O Y Bi Y O O Y Bi Y O O Y Bi Y O O Y Bi Y O O Y Bi Y O O Y Bi Y O O Y Bi Y O O Y Bi Y O Nb N Nb N Nb N Nb N Nb N Nb N Nb N Nb N Nb N Nb N Nb N Nb N Nb N Nb N Nb N Nb N Nb N Nb N Nb N Nb N Nb N Nb N Nb N Nb N Nb N Nb N Nb N Nb N Nb N Nb N Nb N Nb N Nb N Nb N Nb N Nb N Nb N Nb N Nb N Nb N Nb N Nb N Nb N Nb N Nb N Nb N Nb N Nb N Nb N Nb N Nb N Nb N Nb N Nb N Nb N Nb N Nb N Nb N Nb N Nb N", "substrate_atoms": 60, "positions_from_the_learned_potential_A": [[-7.71, 3.68, 7.58], [-5.79, 4.5, 8.27], [-7.73, 7.44, 8.39], [-7.71, 1.63, 8.45], [-5.78, 2.47, 9.09], [-7.71, 1.28, 10.59], [-5.79, 2.11, 11.33], [-7.71, 5.03, 11.28], [-5.79, 8.01, 11.29], [-9.64, 0.01, 12.01], [-5.79, 7.54, 13.45], [-7.71, 8.36, 14.19], [-7.75, 2.48, 14.2], [-5.78, 5.43, 14.13], [-7.71, 6.22, 14.92], [-5.76, 4.93, 16.29], [-7.6, 5.68, 17.08], [-6.12, 8.7, 17.1], [-5.67, 2.79, 16.95], [-7.58, 3.37, 17.75], [-3.86, 3.68, 7.58], [-1.93, 4.5, 8.27], [-3.87, 7.44, 8.39], [-3.86, 1.63, 8.45], [-1.93, 2.47, 9.09], [-3.86, 1.28, 10.59], [-1.93, 2.11, 11.33], [-3.85, 5.03, 11.28], [-1.93, 8.01, 11.29], [-5.78, 0.01, 12.01], [-1.92, 7.58, 13.47], [-3.88, 8.42, 14.18], [-3.8, 2.52, 14.18], [-1.92, 5.51, 14.22], [-3.87, 6.32, 14.9], [-1.95, 5.11, 16.45], [-3.92, 5.99, 17.09], [-3.93, 0.05, 17.02], [-2.0, 3.03, 17.05], [-3.96, 3.86, 17.79], [-0.0, 3.68, 7.58], [-9.64, 4.5, 8.27], [-0.02, 7.44, 8.39], [-0.0, 1.63, 8.45], [-9.64, 2.47, 9.09], [-0.0, 1.28, 10.59], [-9.64, 2.11, 11.33], [0.0, 5.03, 11.28], [-9.64, 8.01, 11.29], [-1.93, 0.01, 12.01], [-9.64, 7.54, 13.46], [0.01, 8.41, 14.19], [0.0, 2.6, 14.14], [-9.64, 5.45, 14.23], [0.02, 6.32, 14.98], [-9.6, 4.95, 16.5], [0.04, 5.84, 17.16], [-0.02, 0.0, 17.02], [-9.64, 2.83, 17.16], [-0.07, 3.65, 17.82], [-0.7, 1.38, 30.56], [-10.04, 0.95, 30.82], [-10.04, 0.95, 28.64], [-0.69, 1.39, 28.49], [-0.7, 1.38, 26.35], [-10.05, 0.94, 26.35], [-9.96, 0.77, 24.17], [-0.6, 1.53, 24.24], [-0.48, 1.24, 22.08], [-9.86, 1.11, 21.96], [-9.95, 0.69, 19.88], [-0.62, 1.39, 19.97], [-2.43, 4.04, 30.56], [-0.21, 3.6, 30.82], [-0.21, 3.6, 28.64], [-2.43, 4.05, 28.49], [-2.44, 4.04, 26.35], [-0.22, 3.59, 26.35], [0.08, 3.75, 24.23], [-2.18, 4.19, 24.22], [-2.46, 3.92, 22.04], [-0.16, 3.52, 22.07], [-0.04, 3.68, 19.91], [-2.24, 3.92, 19.86], [0.27, 5.81, 30.56], [-9.08, 5.37, 30.82], [-9.08, 5.37, 28.64], [0.27, 5.82, 28.49], [0.26, 5.81, 26.35], [-9.09, 5.36, 26.35], [-8.93, 5.19, 24.2], [0.41, 5.93, 24.15], [0.39, 5.71, 21.9], [-8.93, 5.54, 22.07], [-9.14, 5.38, 20.02], [0.29, 5.92, 19.66], [-1.47, 8.47, 30.56], [0.75, 8.03, 30.82], [0.75, 8.03, 28.64], [-1.46, 8.47, 28.49], [-1.47, 8.46, 26.35], [0.74, 8.02, 26.35], [1.04, 8.14, 24.19], [-1.24, 8.61, 24.24], [-1.55, 8.38, 22.1], [0.74, 7.96, 22.04], [1.06, 8.09, 19.94], [-1.33, 8.5, 19.96], [-5.13, 2.27, 30.56], [-2.91, 1.83, 30.82], [-2.91, 1.83, 28.64], [-5.13, 2.28, 28.49], [-5.14, 2.27, 26.35], [-2.92, 1.82, 26.35], [-2.89, 2.05, 24.2], [-5.11, 2.14, 24.18], [-4.97, 2.4, 21.97], [-2.75, 1.71, 22.08], [-2.93, 1.72, 20.06], [-5.16, 2.24, 19.77], [-6.86, 4.93, 30.56], [-4.64, 4.49, 30.82], [-4.64, 4.49, 28.64], [-6.86, 4.93, 28.49], [-6.87, 4.92, 26.35], [-4.65, 4.48, 26.35], [-4.47, 4.34, 24.15], [-6.64, 5.04, 24.19], [-6.83, 4.84, 21.96], [-4.59, 4.62, 21.99], [-4.3, 4.18, 19.87], [-6.77, 5.01, 19.79], [-4.17, 6.7, 30.56], [-1.95, 6.26, 30.82], [-1.94, 6.26, 28.64], [-4.16, 6.7, 28.49], [-4.17, 6.69, 26.35], [-1.96, 6.25, 26.35], [-1.88, 6.44, 24.22], [-4.09, 6.55, 24.11], [-4.06, 6.82, 21.86], [-1.85, 6.13, 22.01], [-1.88, 6.56, 19.96], [-4.01, 6.58, 19.62], [-7.83, 0.5, 30.56], [-5.61, 0.06, 30.82], [-5.61, 0.06, 28.64], [-7.82, 0.51, 28.49], [-7.84, 0.5, 26.35], [-5.62, 0.05, 26.35], [-3.54, 8.74, 24.18], [-7.66, 0.63, 24.23], [-7.76, 0.38, 22.05], [-5.56, 0.22, 21.98], [-5.62, 0.01, 19.85], [-7.74, 0.58, 19.97], [-9.56, 3.16, 30.56], [-7.34, 2.72, 30.82], [-7.34, 2.72, 28.64], [-9.56, 3.16, 28.49], [-9.57, 3.15, 26.35], [-7.35, 2.71, 26.35], [-7.24, 2.87, 24.18], [-9.44, 2.96, 24.16], [-9.44, 3.32, 21.97], [-7.25, 2.63, 22.03], [-7.42, 3.01, 19.87], [-9.53, 3.15, 19.72], [-8.6, 7.58, 30.56], [-6.38, 7.14, 30.82], [-6.38, 7.14, 28.64], [-8.59, 7.59, 28.49], [-8.61, 7.58, 26.35], [-6.39, 7.13, 26.35], [-6.19, 7.26, 24.2], [-8.43, 7.38, 24.2], [-8.54, 7.74, 22.0], [-6.33, 7.04, 22.01], [-6.1, 7.21, 19.88], [-8.42, 7.45, 19.83]], "relaxed_positions_A": [[-7.71, 3.68, 7.58], [-5.79, 4.5, 8.27], [-7.73, 7.44, 8.39], [-7.71, 1.63, 8.45], [-5.78, 2.47, 9.09], [-7.71, 1.28, 10.59], [-5.79, 2.11, 11.33], [-7.71, 5.03, 11.28], [-5.79, 8.01, 11.29], [-9.64, 0.01, 12.01], [-5.79, 7.53, 13.45], [-7.71, 8.33, 14.2], [-7.85, 2.5, 14.19], [-5.78, 5.43, 14.17], [-7.71, 6.2, 14.95], [-5.75, 4.86, 16.31], [-7.59, 5.6, 17.13], [-6.04, 8.64, 17.14], [-5.66, 2.73, 17.03], [-7.58, 3.3, 17.75], [-3.86, 3.68, 7.58], [-1.93, 4.5, 8.27], [-3.87, 7.44, 8.39], [-3.86, 1.63, 8.45], [-1.93, 2.47, 9.09], [-3.86, 1.28, 10.59], [-1.93, 2.11, 11.33], [-3.85, 5.03, 11.28], [-1.93, 8.01, 11.29], [-5.78, 0.01, 12.01], [-1.92, 7.57, 13.49], [-3.88, 8.4, 14.18], [-3.73, 2.55, 14.18], [-1.91, 5.5, 14.29], [-3.86, 6.32, 14.94], [-1.96, 5.1, 16.52], [-3.94, 5.96, 17.12], [-3.81, 0.01, 17.08], [-2.04, 3.05, 17.22], [-4.01, 3.88, 17.91], [-0.0, 3.68, 7.58], [-9.64, 4.5, 8.27], [-0.02, 7.44, 8.39], [-0.0, 1.63, 8.45], [-9.64, 2.47, 9.09], [-0.0, 1.28, 10.59], [-9.64, 2.11, 11.33], [0.0, 5.03, 11.28], [-9.64, 8.01, 11.29], [-1.93, 0.01, 12.01], [-9.64, 7.52, 13.48], [0.02, 8.39, 14.2], [-0.0, 2.55, 14.24], [-9.65, 5.43, 14.3], [0.02, 6.3, 15.04], [-9.62, 4.93, 16.58], [0.03, 5.84, 17.24], [0.02, -0.05, 17.11], [-9.67, 2.81, 17.25], [-0.1, 3.64, 17.92], [-0.67, 1.46, 30.64], [-10.01, 1.02, 30.9], [-10.01, 1.02, 28.72], [-0.66, 1.47, 28.57], [-0.67, 1.45, 26.42], [-10.02, 1.01, 26.42], [-10.17, 0.85, 24.28], [-0.75, 1.61, 24.33], [-0.63, 1.3, 22.19], [-9.95, 1.06, 22.1], [-10.16, 0.75, 20.0], [-0.71, 1.46, 20.05], [-2.4, 4.11, 30.64], [-0.18, 3.67, 30.9], [-0.18, 3.68, 28.72], [-2.4, 4.12, 28.57], [-2.41, 4.11, 26.42], [-0.19, 3.67, 26.42], [0.05, 3.8, 24.28], [-2.23, 4.23, 24.3], [-2.52, 3.95, 22.16], [-0.3, 3.56, 22.17], [-0.05, 3.62, 20.04], [-2.41, 3.9, 20.04], [0.3, 5.88, 30.64], [-9.05, 5.44, 30.9], [-9.05, 5.45, 28.72], [0.3, 5.89, 28.57], [0.29, 5.88, 26.42], [-9.06, 5.44, 26.42], [-9.12, 5.25, 24.29], [0.25, 6.0, 24.25], [0.25, 5.77, 22.04], [-8.99, 5.48, 22.11], [-9.15, 5.45, 20.09], [0.22, 5.91, 19.75], [-1.44, 8.54, 30.64], [0.78, 8.1, 30.9], [0.78, 8.1, 28.72], [-1.43, 8.55, 28.57], [-1.44, 8.53, 26.42], [0.77, 8.09, 26.42], [1.0, 8.22, 24.28], [-1.31, 8.63, 24.33], [-1.54, 8.45, 22.19], [0.61, 8.0, 22.14], [1.02, 8.13, 20.0], [-1.43, 8.53, 20.01], [-5.1, 2.34, 30.64], [-2.88, 1.9, 30.9], [-2.88, 1.91, 28.72], [-5.1, 2.35, 28.57], [-5.11, 2.34, 26.42], [-2.89, 1.9, 26.42], [-3.02, 2.13, 24.31], [-5.24, 2.25, 24.2], [-5.09, 2.39, 21.95], [-2.87, 1.77, 22.17], [-3.21, 1.76, 20.09], [-5.36, 2.24, 19.72], [-6.83, 5.0, 30.64], [-4.61, 4.56, 30.9], [-4.61, 4.56, 28.72], [-6.83, 5.01, 28.57], [-6.84, 4.99, 26.42], [-4.62, 4.55, 26.42], [-4.5, 4.37, 24.27], [-6.81, 4.95, 24.21], [-6.77, 4.94, 21.88], [-4.61, 4.63, 22.1], [-4.63, 4.33, 19.95], [-6.84, 5.13, 19.61], [-4.14, 6.77, 30.64], [-1.92, 6.33, 30.9], [-1.91, 6.33, 28.72], [-4.13, 6.78, 28.57], [-4.14, 6.76, 26.42], [-1.93, 6.32, 26.42], [-2.07, 6.51, 24.28], [-4.27, 6.64, 24.16], [-4.27, 6.84, 21.92], [-2.0, 6.2, 22.09], [-1.93, 6.56, 20.05], [-4.02, 6.57, 19.65], [-7.8, 0.57, 30.64], [-5.58, 0.13, 30.9], [-5.58, 0.14, 28.72], [-7.79, 0.58, 28.57], [-7.81, 0.57, 26.42], [-5.59, 0.13, 26.42], [-3.58, 8.78, 24.28], [-7.8, 0.57, 24.32], [-7.76, 0.38, 22.14], [-5.6, 0.22, 22.08], [-5.68, -0.03, 19.95], [-7.85, 0.55, 20.11], [-9.53, 3.23, 30.64], [-7.31, 2.79, 30.9], [-7.31, 2.79, 28.72], [-9.53, 3.24, 28.57], [-9.54, 3.22, 26.42], [-7.32, 2.78, 26.42], [-7.39, 2.87, 24.29], [-9.51, 3.03, 24.18], [-9.63, 3.29, 21.96], [-7.36, 2.74, 22.07], [-7.4, 3.05, 19.91], [-9.54, 3.15, 19.73], [-8.57, 7.65, 30.64], [-6.35, 7.21, 30.9], [-6.35, 7.22, 28.72], [-8.56, 7.66, 28.57], [-8.58, 7.65, 26.42], [-6.36, 7.21, 26.42], [-6.36, 7.24, 24.29], [-8.53, 7.47, 24.21], [-8.72, 7.72, 22.01], [-6.5, 7.13, 22.05], [-6.13, 7.2, 19.91], [-8.43, 7.49, 19.88]], "largest_force_eV_per_A": 0.078}, "run_times": ["structure search with the learned potential PET-MAD and D3 (180 atoms): 212 s on 16 vCPUs (AMD EPYC).", "r²SCAN+rVV10 relaxation of a slab in our DFT code, 5 runs (60 to 180 atoms): 97 to 1,292 s each on 16 vCPUs (AMD EPYC, Intel Xeon).", "r²SCAN+rVV10 single point of a slab in our DFT code (180 atoms): 251 s on 60 vCPUs (Intel Xeon).", "r²SCAN+rVV10 single point of a slab in our DFT code, 2 runs (60 to 120 atoms): 82 to 131 s each on 16 vCPUs (AMD EPYC, Intel Xeon)."]}